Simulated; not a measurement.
{"formula": "Tl2MgNpSe4", "space_group": "P2/m", "property": "effective masses", "method": {"name": "r²SCAN+rVV10 without spin–orbit coupling or phonons, as the bare bands' conductivity masses, averaged over each edge's carriers at 300 K", "program": "The DFT code and BoltzTraP2 26.3.1", "known_error": "We have no test on magnets or on bands as narrow as its electrons', whose masses depend strongly on the functional, and whose real carriers often hop as small polarons."}, "notes": ["A carrier's mass is the harmonic mean over directions.", "The distance to the next band is the least at one k-point, among the states within 0.1 eV of the edge.", "The moments are held in their order, which a real crystal may have lost at 300 K. Another order, even of nearly the same energy, can halve or double a heavy mass.", "In reality an actinide's 5f bands are much changed by spin–orbit coupling and by correlation, which are left out, so the figures for any edge that is made of them are only a rough guide.", "The remaining notes are on the crystal's structure and ground state.", "A partly filled 5f shell has several states in r²SCAN, and a calculation can end in one that is up to 0.1 eV per atom above the lowest, with another gap and another ranking of the magnetic orders.", "The ground state's moments on neptunium are the spins alone, without the orbital moments that spin–orbit coupling brings. The real moments on neptunium, and their order, may be quite different, or they may vanish.", "r²SCAN puts the filled 5f levels of neptunium too high and the empty ones too low, so the real gap may be much wider than r²SCAN's.", "r²SCAN+rVV10 can choose the wrong magnetic order, or give one to a crystal that really has none."], "values": {"electron_mass_mₑ": 4.0, "electron_masses_by_direction_mₑ": {"at 6° from a": 2.8, "along b": 3.2, "at 6° from the normal to the ab plane": 14}, "electron_density_of_states_mass_mₑ": 6.8, "effective_density_of_conduction_states_at_300_K_per_cm3": 4.5e+20, "distance_to_the_next_conduction_band_of_its_spin_eV": 0.0, "hole_mass_mₑ": 0.61, "hole_masses_by_direction_mₑ": {"at 12° from the normal to the ab plane": 0.27, "at 12° from a": 1.4, "along b": 2.1}, "hole_density_of_states_mass_mₑ": 0.97, "effective_density_of_valence_states_at_300_K_per_cm3": 2.4e+19, "distance_to_the_next_valence_band_of_its_spin_eV": 0.42}, "structure": {"cell": {"a": 6.928, "b": 4.116, "c": 8.049, "beta": 107.12}, "sites": [["Tl", "1a", 0, 0, 0], ["Tl", "1e", 0.5, 0.5, 0], ["Mg", "1f", 0, 0.5, 0.5], ["Np", "1g", 0.5, 0, 0.5], ["Se", "2m", 0.23, 0, 0.6969], ["Se", "2n", 0.261, 0.5, 0.2942]], "relaxed_in": "r²SCAN+rVV10", "starting_structure": "a calculated one from the Alexandria database"}, "ground_state": {"method": "r²SCAN+rVV10", "program": "dft", "energy_above_hull_meV_per_atom": 19, "magnetic_order": "antiferromagnetic"}, "notes_on_the_results": {"notes": ["The magnetic cell is twice as large as the crystal's primitive cell. That folds the bands, so the next band can be the same one, brought from another wavevector."]}, "run_times": {"this_property": ["r²SCAN+rVV10 single point with band energies, 7 runs (16 atoms, 105 k-points, spin-polarised): from 94 s (bands at 1 k-point) to 4.4 min (bands at 257 k-points) on 16 vCPUs, summing to 20 min.", "BoltzTraP2, band interpolation and Boltzmann transport (16 atoms, 14 bands, 791 irreducible k-points): 28 s on 4 vCPUs (AMD EPYC).", "Together these used 5.4 vCPU-hours."]}}